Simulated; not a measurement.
{"formula": "Ac3Al2RhO9", "space_group": "P-3m1", "property": "vacancy", "of": {"defect": "Al vacancy", "charge": 0}, "method": {"name": "r²SCAN supercell, relaxed in a fixed cell", "program": "dft", "known_error": "In 25 pure metals the vacancy's energy was 0.3 eV from the measured one on average and up to 1.1 eV off, and five vacancies other than O's in compounds with a gap were 0.2 to 1.1 eV too low; no alloy or metallic compound was checked, and of magnetic compounds only two oxides, whose O vacancies were 0.3 and 0.9 eV too high."}, "notes": ["It is in a supercell of 120 atoms that repeats every 11.0 Å.", "In the compound the chemical potential of Al is at most its element's, and wherever it is lower, the vacancy costs less by as much.", "Only the neutral defect was calculated, though in a crystal with a gap a charged one may cost less.", "The values leave out spin–orbit coupling.", "The remaining notes are on the crystal's structure and ground state.", "In our tests on compounds of Rh, Ir, Pd, Pt or Au with oxygen or a halogen, the gap in r²SCAN was typically 30 to 50% narrower than HSE06's, which may itself be too wide."], "caution": "Some of these results are doubtful; see the notes after them.", "values": {"formation_energy_with_its_atom_put_in_its_element_eV": 8.35, "the_same_with_no_atom_moved_eV": 11.93, "element_as": "fcc Al (space group Fm-3m)", "change_of_net_moment_muB": null}, "structure": {"cell": {"a": 5.517, "c": 6.782}, "sites": [["Al", "2d", "1/3", "2/3", 0.3425], ["Rh", "1a", 0, 0, 0], ["Ac", "1b", 0, 0, 0.5], ["Ac", "2d", "1/3", "2/3", 0.8371], ["O", "3f", 0.5, 0, 0.5], ["O", "6i", 0.1723, 0.8277, 0.1756]], "relaxed_in": "r²SCAN", "starting_structure": "a calculated one from the Alexandria database"}, "ground_state": {"method": "r²SCAN", "program": "dft", "energy_above_hull_meV_per_atom": 3, "magnetic_order": "none"}, "notes_on_the_results": {"notes": ["Relaxing moves the nearest atoms: 6 O by 0.16 Å outwards.", "It has no moment in this cell, where both spins share an odd number of electrons equally, though a lone vacancy would have at least one unpaired. A state with 3.0 μB lies 0.13 eV lower in this cell. It was set aside, since it lies higher once each has its estimated correction for band filling. That estimate is rough for such a vacancy, so its moment is unsure. The crystal's gap in r²SCAN is 2.17 eV, and the vacancy leaves 3.0 holes in the valence band or near it. Electrons or holes crowd the band of so small a cell, and an estimate of that, 0.59 eV, has been taken off the energy. Even so, the vacancy's energy can lie 0.5 eV from a lone one's.", "Many real oxides, nitrides and halides trap a hole on one or two anions beside a cation's vacancy, and a functional without exact exchange tends to spread it. So such a vacancy's empty levels may lie much deeper in the gap, and nothing here shows that it is a shallow acceptor.", "A learned potential (PET-OMat) gave DFT its first guess. It finds the crystal itself ready to distort, which may be its own error, so it didn't look for other minima, and one may be lower. Six further starting structures for DFT had a new bond between two of the vacancy's anions, or one anion moved into the empty site. Those gave no clearly lower form. Also relaxed: the same site from a starting structure with bonded anions, 2.91 eV higher (its largest move is O's 1.16 Å and its shortest new contact is O–O at 1.49 Å); the same site from a starting structure with bonded anions, 3.33 eV higher (its largest move is O's 0.64 Å and its shortest new contact is O–O at 1.50 Å)."]}, "run_times": {"this_property": ["The learned potential PET-OMat, relaxations of a supercell with a vacancy (119 atoms, 1 defect position): 93 s on 16 vCPUs (AMD EPYC).", "r²SCAN relaxation in a fixed cell, 15 runs (9 k-points): from 3.5 min (120 atoms, 4 steps) to 3.2 h (119 atoms, spin-polarised, 18 steps) on 16 vCPUs, summing to 18 h.", "r²SCAN single point, 16 runs (119 atoms): from 2.2 min (9 k-points) to 31 min (9 k-points, spin-polarised) on 16 vCPUs, summing to 3.6 h.", "r²SCAN single point, 2 runs (15 atoms): 16 s (72 k-points) and 21 s (144 k-points) on 4 vCPUs (Intel Xeon).", "Together these used 343 vCPU-hours.", "Its runs, timed or not, include those on the perfect crystal, but not any shared ones behind its element's energy."]}}